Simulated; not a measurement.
{"formula": "Ca5In2As6", "space_group": "Pbam", "property": "relaxed structure and formation energy", "method": {"name": "r²SCAN+rVV10", "program": "dft"}, "notes": ["A learned potential took the relaxation's first steps, and DFT finished it. No distortion of lower symmetry was looked for, except any that an order of spins or orbitals brings, so the crystal may be unstable against one.", "The hull is built from a list of measured and predicted phases of these elements, in the same method. Most of those were relaxed by a learned potential and then loosely by DFT, which in a few left the potential's cell as it was.", "A label such as Ca1 counts that element's sites, in the structure's order.", "The formation energy is relative to fcc Ca, fcc In and grey As.", "Our list of phases has no other structure of this formula, so none was compared."], "caution": "Some of these results are doubtful; see the notes after them.", "values": {"formation_energy_eV_per_atom": -1.121, "energy_above_hull_meV_per_atom": 0, "cohesive_energy_eV_per_atom": 3.79, "band_gap_eV": 0.59, "gap_is_direct": true, "least_direct_gap_eV": 0.59, "density_g_per_cm3": 4.49, "volume_Å3_per_atom": 25.02, "magnetic_order": "none", "dimensions_of_bonding": 3, "is_polar": false, "nearest_neighbours_Å": {"As–As": 2.5, "In–As": 2.62, "Ca–As": 2.94}, "neighbours": {"Ca1": "6 As (2 at 2.94 and 4 at 3.03 Å) [CaAs₆ octahedron]", "Ca2": "6 As at 3.03 to 3.09 Å [CaAs₆ octahedron]", "Ca3": "7 As (3 at 3.05, 2 at 3.10 and 2 at 3.37 Å)", "In": "4 As (2 at 2.62, 1 at 2.63 and 1 at 2.79 Å) [InAs₄ tetrahedron]", "As1": "2 In at 2.62 Å (109° apart) and 4 Ca (1 at 2.94, 1 at 3.03 and 2 at 3.05 Å)", "As2": "1 As at 2.50 Å, 1 In at 2.79 Å and 6 Ca (2 at 3.05, 2 at 3.09 and 2 at 3.37 Å)", "As3": "1 In at 2.63 Å and 6 Ca (2 at 3.03, 2 at 3.04 and 2 at 3.10 Å)"}, "shortest_distances_of_other_pairs_Å": {"Ca–In": 3.46, "Ca–Ca": 3.5}, "lowest_mixture_of_other_formulas": [{"formula": "Ca3In2As4", "space_group": "Pnnm", "share_of_atoms": 0.692, "formation_energy_eV_per_atom": -1.04, "structure_is_from": "the Materials Project"}, {"formula": "CaAs", "space_group": "P-62m", "share_of_atoms": 0.308, "formation_energy_eV_per_atom": -1.292, "structure_is_from": "the Materials Project"}], "energy_above_that_mixture_meV_per_atom": -3}, "structure": {"cell": {"a": 11.412, "b": 13.36, "c": 4.266}, "sites": [["Ca", "2a", 0, 0, 0], ["Ca", "4g", 0.0891, 0.2506, 0], ["Ca", "4g", 0.1789, 0.5122, 0], ["In", "4h", 0.1656, 0.7155, 0.5], ["As", "4g", 0.1614, 0.8287, 0], ["As", "4h", 0.0303, 0.41, 0.5], ["As", "4h", 0.1506, 0.0967, 0.5]], "relaxed_in": "r²SCAN+rVV10", "before_relaxation": {"source": "a calculated one from the Alexandria database", "space_group": "Pbam", "cell": {"a": 11.511, "b": 13.51, "c": 4.317}, "sites": [["Ca", "2a", 0, 0, 0], ["Ca", "4g", 0.0897, 0.2504, 0], ["Ca", "4g", 0.1785, 0.5125, 0], ["In", "4h", 0.1648, 0.7154, 0.5], ["As", "4g", 0.1614, 0.8293, 0], ["As", "4h", 0.0323, 0.41, 0.5], ["As", "4h", 0.1504, 0.0964, 0.5]]}}, "notes_on_the_results": {"notes": ["With a gap as narrow as this crystal's, r²SCAN+rVV10 can put the wrong valley lowest, as it does in Ge.", "Through its 6 As, Ca1 shares faces with 4 Ca, edges with 2 Ca, and corners with 10 Ca (Ca–As–Ca 131 to 149°) and 8 In. Through its 6 As, Ca2 shares faces with 2 Ca, edges with 4 Ca and 4 In, and corners with 12 Ca (Ca–As–Ca 131 to 151°). Through its 7 As, Ca3 shares faces with 5 Ca, edges with 4 Ca and 2 In, and corners with 9 Ca and 4 In. Through its 4 As, In shares edges with 6 Ca, and corners with 8 Ca and 2 In (In–As–In 109°).", "The relaxed crystal is itself among the listed phases, one built by analogy with a form of Ca₅Ga₂As₆.", "No moments survive from a start with parallel spins.", "The band gap is direct, at a point near k = (0, 0.44, 0). Here k is in the reciprocal axes of the conventional cell.", "At its size, the gap in r²SCAN+rVV10 is typically 20 to 40% too narrow, by our tests, and can be under half the real one."], "on_the_method": {"known_error": "On compounds with a large volume per atom in our tests, it missed measured formation enthalpies by 0.06 eV per atom and volumes by 1.7% on average. Its competing phases and elements may have used any of our builds. Put on one zero, their energies agreed within 0.13 meV per atom in nine of ten, but about one magnetic run in fifty ended in another state."}}, "run_times": {"relaxation_and_ground_state": ["The learned potential PET-MAD, first guess at the structure, which DFT may not use (26 atoms): 12 s on 4 vCPUs (AMD EPYC).", "r²SCAN+rVV10 single point, 2 runs (26 atoms): 15 s (20 k-points, spin-polarised) and 20 s (72 k-points) on 16 vCPUs (AMD EPYC).", "r²SCAN+rVV10 relaxation (26 atoms, 32 k-points, 7 steps): 26 s on 16 vCPUs (AMD EPYC).", "r²SCAN+rVV10 single point with band energies, 3 runs (26 atoms, 40 k-points): from 19 s (bands at 13 k-points) to 25 s (bands at 74 k-points) on 16 vCPUs (AMD EPYC), summing to 63 s.", "Together these used 34 vCPU-minutes."]}}